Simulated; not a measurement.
{"formula": "BiSb3Te3S3", "space_group": "Cm", "property": "electric field gradients and quadrupole couplings", "method": {"name": "r²SCAN+rVV10", "program": "dft", "known_error": "In our tests on 74 crystals, 83 quadrupole couplings of various elements lay typically 10% from the measured ones, and within 25% four times in five, though small ones can be far off."}, "notes": ["The gradients are for atoms at rest. Vzz is the tensor's principal value of largest size. A coupling is the size of eQVzz/h, for the isotope's tabulated quadrupole moment Q (Stone, IAEA, INDC(NDS)-0833, 2021, and for Bi arXiv:2503.19488). A site's number counts its element's sites in the structure's order. The gradients are calculated with harder PAW data than usual, which can change the gradients at elements other than Bi by about a tenth.", "Spin–orbit coupling is left out, which can move the gradients at and beside Bi, Sb and Te. In our tests it moved some heavy elements' by next to nothing, and Bi's in Bi₂Se₃ by over half.", "The remaining notes are on the crystal's structure and ground state.", "The ground state's two gaps alone don't show whether spin–orbit coupling has inverted the bands.", "Without spin–orbit coupling, the gap in r²SCAN+rVV10 of a compound of Pb, Bi or Po can be far wider than the real one, as it is in PbTe and Bi₂Te₃.", "With spin–orbit coupling a gap in r²SCAN+rVV10 is usually too narrow, unless the bands are inverted, so it needn't be nearer the real one than the gap without."], "caution": "The crystal's structure or ground state is in some doubt; see the notes after the results.", "structure": {"cell": {"a": 20.288, "b": 4.116, "c": 7.189, "beta": 97.54}, "sites": [["Bi", "2a", 0, 0, 0], ["Sb", "2a", 0.1739, 0, 0.3884], ["Sb", "2a", 0.4909, 0, 0.5049], ["Sb", "2a", 0.6637, 0, 0.9106], ["Te", "2a", 0.4063, 0, 0.7968], ["Te", "2a", 0.757, 0, 0.5866], ["Te", "2a", 0.9064, 0, 0.3058], ["S", "2a", 0.0842, 0, 0.715], ["S", "2a", 0.2341, 0, 0.0977], ["S", "2a", 0.5848, 0, 0.1845]], "relaxed_in": "r²SCAN+rVV10", "starting_structure": "a calculated one, made by putting other elements into a structure from the Materials Project or the Crystallography Open Database and relaxing it with the learned potential PET-OMat"}, "values": {"sites": {"Bi": {"Vzz_1e21_V_per_m2": 4.24, "asymmetry": 0.35, "Vzz_axis": "at 41° to its shortest bond (to S)", "isotope": "209Bi", "quadrupole_coupling_size_MHz": 43.3, "highest_NQR_line_MHz": 7.14}, "Sb1": {"Vzz_1e21_V_per_m2": 8.47, "asymmetry": 0.7, "isotope": "121Sb", "quadrupole_coupling_size_MHz": 111, "highest_NQR_line_MHz": 30.9}, "Sb2": {"Vzz_1e21_V_per_m2": -5.99, "asymmetry": 0.23, "isotope": "121Sb", "quadrupole_coupling_size_MHz": 78.6, "highest_NQR_line_MHz": 23.3}, "Sb3": {"Vzz_1e21_V_per_m2": -6.73, "asymmetry": 0.11, "isotope": "121Sb", "quadrupole_coupling_size_MHz": 88.4, "highest_NQR_line_MHz": 26.4}, "Te1": {"Vzz_1e21_V_per_m2": 19.4, "asymmetry": 0.48}, "Te2": {"Vzz_1e21_V_per_m2": -20.5, "asymmetry": 0.16}, "Te3": {"Vzz_1e21_V_per_m2": -18.2, "asymmetry": 0.22}, "S1": {"Vzz_1e21_V_per_m2": -1.88, "asymmetry": 0.68, "isotope": "33S", "quadrupole_coupling_size_MHz": 3.15, "highest_NQR_line_MHz": 1.69}, "S2": {"Vzz_1e21_V_per_m2": -5.73, "asymmetry": 0.76, "isotope": "33S", "quadrupole_coupling_size_MHz": 9.61, "highest_NQR_line_MHz": 5.25}, "S3": {"Vzz_1e21_V_per_m2": 2.67, "asymmetry": 0.41, "isotope": "33S", "quadrupole_coupling_size_MHz": 4.48, "highest_NQR_line_MHz": 2.3}}}, "ground_state": {"method": "r²SCAN+rVV10", "program": "dft", "energy_above_hull_meV_per_atom": 31, "magnetic_order": "none"}, "notes_on_the_results": {"notes": ["By Löwdin's projections, Bi's p orbital along the axis of Vzz holds 0.81 electrons, and the two across it 0.83 each on average. These counts move charge from anions to cations, so they compare only between sites with like neighbours, and to about 0.03 electron. In our tests an imbalance of under 0.2 electron followed the gradient poorly.", "The remaining notes are on the crystal's structure and ground state.", "The crystal's relaxation moved far from the starting structure."]}, "run_times": {"this_property": ["r²SCAN+rVV10 single point with electric field gradients (10 atoms, 144 k-points, 800 eV cutoff): 51 s on 16 vCPUs (AMD EPYC).", "r²SCAN+rVV10 single point (10 atoms, 144 k-points): 19 s on 16 vCPUs (AMD EPYC).", "Together these used 19 vCPU-minutes."]}}